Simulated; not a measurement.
{"formula": "Ti2FeCo", "space_group": "Fm-3m", "property": "optical response and colour of a metal", "method": {"name": "r²SCAN", "program": "dft", "known_error": "In our tests on 21 metals, its reflectance near 633 nm missed the measured one by 4 percentage points in the median, but by 19 to 28 in copper, TiN and AuAl₂, and in an earlier test by 38 in VN."}, "notes": ["The spectrum is that of independent particles, without local fields or spin–orbit coupling. The free electrons' damping isn't calculated, but taken as 0.1 eV. The transitions between bands are smeared by 0.1 eV, and their lifetimes, which would smooth peaks and dips, are left out.", "A reflectance is a flat surface's at normal incidence, and the colour is that of its mirror reflection in daylight. They and ε are means over polarisations. The film is free-standing and has that mean ε, and the sunlight is AM1.5G. The sphere is far smaller than the wavelength, and a value for a range is a mean over photon energy.", "These are the figures of the magnetic order that is given, and can change much with that order. The plasma energy and colour can be far off if the moments are false.", "The lowest plasmon is taken as the first energy at which ε₁ rises through zero with an ε₂ under 2, or under 5 if that zero is sharp. The strongest peak of energy loss can lie far higher. Over 8 eV ε₁ often grazes zero, so the plasmon can be many eV wide, and another zero could have counted. Its energy hasn't been tested against measurement.", "The remaining notes are on the crystal's structure and ground state.", "r²SCAN can give a metal moments that are too large, or that the real one lacks, and can choose the wrong order."], "structure": {"cell": {"a": 5.962}, "sites": [["Ti", "8c", 0.25, 0.25, 0.25], ["Fe", "4a", 0, 0, 0], ["Co", "4b", 0.5, 0.5, 0.5]], "relaxed_in": "r²SCAN", "starting_structure": "a calculated one from the Materials Project"}, "values": {"unscreened_plasma_energy_of_free_electrons_eV": 4.6, "lowest_plasmon_eV": 15.92, "interband_onset_eV": null, "reflectance_percent": {"450 nm": 51, "550 nm": 53, "633 nm": 55, "650 nm": 55}, "permittivity_at_633_nm": {"ε1": 9.9, "ε2": 28}, "interband_ε2": {"0.5 eV": 25, "0.75 eV": 13, "1 eV": 16, "1.25 eV": 18, "1.5 eV": 22, "2 eV": 28, "3 eV": 23, "5 eV": 11}, "colour_CIELAB": {"L*": 78, "a*": 1, "b*": 2, "C*": 2}, "sunlight_absorbed_by_an_opaque_piece_percent": 45, "daylight_through_a_10_nm_film_percent": 17, "absorption_of_a_small_sphere_in_water_um2_per_um3": {"400 to 700 nm": 9.4, "700 to 1350 nm": 4.5}, "mean_interband_ε2_from_800_to_2500_nm": 17}, "ground_state": {"method": "r²SCAN", "program": "dft", "energy_above_hull_meV_per_atom": 0, "magnetic_order": "ferrimagnetic"}, "notes_on_the_results": {"notes": ["The mean ε₁ first rises through zero at 0.91 eV, but with an ε₂ of 18 that is too damped to count as a plasmon. The lowest zero that is sharp, or has little loss, is the plasmon at 15.92 eV.", "Up to 8 eV, the mean ε₂ of the transitions between bands has local peaks of 28 at 1.9 eV and 3.7 at 7.2 eV. It is already over 1 at 0.3 eV, the lowest energy that is looked at, so no onset is given. A clear window, in which it stays under 1 just above the plasmon, is looked for only where the plasmon lies under 5 eV.", "Between 0.5 and 5 eV, a small sphere of it in water absorbs with its most prominent peak at 0.89 eV, where its cross-section for each volume is 5.2 μm² per μm³ and ε is −1.3 + 18i. By 5 eV that cross-section has risen further, to 44. The sphere's plasmon needs ε₁ near −3.5 and a small ε₂."]}, "run_times": {"this_property": ["r²SCAN single point with independent-particle optics (4 atoms, 16×16×16 k-mesh, 38 empty bands, spin-polarised): 7.9 min on 4 vCPUs (AMD EPYC)."]}}